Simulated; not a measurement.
{"formula": "C14H12F2MnO6", "space_group": "P2_1/c", "property": "magnetic ground state among collinear orders", "method": {"name": "r²SCAN+rVV10", "program": "dft", "known_error": "On insulators without a U in our tests, it told rightly whether a magnet has a net moment or is an antiferromagnet in 124 of 135, missed measured ordered moments by 0.4 μB on average, and gave an order to 9 of 22 that really have none. Its competing phases and elements may have used any of our builds. Put on one zero, their energies agreed within 0.13 meV per atom in nine of ten, but about one magnetic run in fifty ended in another state."}, "notes": ["The moments are spins alone, and a site's is that within a sphere whose radius is about 0.4 of its atom's shortest bond.", "Without a U, the gap in r²SCAN+rVV10 of a compound with moments on an open d shell can be several times too narrow."], "caution": "Some of these results are doubtful; see the notes after them.", "values": {"magnetic_order": "antiferromagnetic", "kind_of_order_is_decided_in_this_method": true, "net_moment_μB_per_formula_unit": 0.0, "site_moments_μB": {"Mn": [4.19, -4.19]}, "list_of_orders": [{"order": "spins opposed in all of the Mn–Mn pairs at 4.88 Å, none at 7.25 Å and all at 14.23 Å", "energy_meV_per_magnetic_atom": -5.6}, {"order": "the ground state's order (spins opposed in all of the Mn–Mn pairs at 4.88 Å, none at 7.25 Å and none at 14.23 Å)", "energy_meV_per_magnetic_atom": -5.6}, {"order": "spins opposed in half of the Mn–Mn pairs at 4.88 Å, all at 7.25 Å and none at 14.23 Å", "energy_meV_per_magnetic_atom": -3.2}, {"order": "spins opposed in half of the Mn–Mn pairs at 4.88 Å, none at 7.25 Å and all at 14.23 Å", "energy_meV_per_magnetic_atom": -3.2}, {"order": "parallel spins", "energy_meV_per_magnetic_atom": 0}]}, "structure": {"cell": {"a": 14.227, "b": 6.531, "c": 7.251, "beta": 96.27}, "sites": [["Mn", "2a", 0, 0, 0], ["H", "4e", 0.0731, 0.1184, 0.4032], ["H", "4e", 0.0784, 0.1086, 0.6173], ["H", "4e", 0.2286, 0.0778, 0.9271], ["H", "4e", 0.2489, 0.0734, 0.391], ["H", "4e", 0.394, 0.0915, 0.09], ["H", "4e", 0.4122, 0.0597, 0.5631], ["C", "4e", 0.1329, 0.7454, 0.7984], ["C", "4e", 0.2296, 0.7484, 0.3983], ["C", "4e", 0.27, 0.5603, 0.4539], ["C", "4e", 0.2807, 0.5712, 0.9363], ["C", "4e", 0.3608, 0.5513, 0.5445], ["C", "4e", 0.371, 0.5771, 0.0303], ["C", "4e", 0.4087, 0.7336, 0.5813], ["O", "4e", 0.0742, 0.2046, 0.5132], ["O", "4e", 0.0842, 0.5906, 0.2884], ["O", "4e", 0.1022, 0.5775, 0.729], ["F", "4e", 0.4968, 0.7262, 0.6726]], "relaxed_in": "r²SCAN+rVV10", "starting_structure": "a measured one from the Crystallography Open Database"}, "ground_state": {"method": "r²SCAN+rVV10", "program": "dft", "energy_above_hull_meV_per_atom": 206}, "notes_on_the_results": {"notes": ["By their coarse meshes of k-points, the list's energies can be several meV off.", "Spins are opposed in all of the Mn–Mn pairs at 4.88 Å and in none at 6.53 Å. The spins form alternating (001) layers, 3.6 Å apart.", "This is the lowest state found from ten collinear starts. The list's distances and energies, per Mn, are from rougher runs with fewer k-points, on the structure relaxed from parallel spins. With the two compared states relaxed and with the full k-points, this state lies 5.6 meV per Mn below parallel spins. The list leaves out further states, from −3.2 up."]}}